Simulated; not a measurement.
{"formula": "Fe4ZnGaC2", "space_group": "P-6m2", "property": "relaxed structure and formation energy", "method": {"name": "r²SCAN", "program": "dft", "known_error": "On magnetic metals in our tests, it missed measured formation enthalpies by 0.08 eV per atom and volumes by 2% on average. Its competing phases and elements may have used any of our builds. Put on one zero, their energies agreed within 0.13 meV per atom in nine of ten, but about one magnetic run in fifty ended in another state."}, "notes": ["A learned potential took the relaxation's first steps, and DFT finished it. No distortion of lower symmetry was looked for, except any that an order of spins or orbitals brings, so the crystal may be unstable against one.", "The hull is built from a list of measured and predicted phases of these elements, in the same method. Most of those were relaxed by a learned potential and then loosely by DFT, which in a few left the potential's cell as it was.", "In our tests the cohesive energies of 22 transition metals missed by 0.4 eV per atom on average, and a compound carries its elements' errors in proportion.", "The states at the Fermi level are averaged over about 0.1 eV.", "A label such as Fe1 counts that element's sites, in the structure's order.", "Our list of phases has no other structure of this formula, so none was compared.", "r²SCAN puts the magnetic metals Cr, Fe and Co too low in energy beside many of their compounds, so one that has been made can seem unstable, most of all where that element is among its competing phases. In our tests, the formation energies of CoSb, Co₂P, Zr₂Co, HfCo₂, FeGe, FeSi and Cr₃Si lay about 0.1 to 0.2 eV per atom above measured ones, but those of Pt's alloys with Cr or Fe (CrPt₃, FePt, FePt₃ and Fe₃Pt) lay about as far below.", "r²SCAN can give a metal moments that are too large, or that the real one lacks, and can choose the wrong order."], "structure": {"cell": {"a": 2.814, "c": 12.256}, "sites": [["Fe", "2g", 0, 0, 0.3368], ["Fe", "2h", "1/3", "2/3", 0.1703], ["Zn", "1a", 0, 0, 0], ["Ga", "1d", "1/3", "2/3", 0.5], ["C", "2i", "2/3", "1/3", 0.2503]], "relaxed_in": "r²SCAN", "before_relaxation": {"source": "a calculated one from the Open Quantum Materials Database", "space_group": "P-6m2", "cell": {"a": 2.839, "c": 12.272}, "sites": [["Fe", "2g", 0, 0, 0.3349], ["Fe", "2h", "1/3", "2/3", 0.1697], ["Zn", "1a", 0, 0, 0], ["Ga", "1d", "1/3", "2/3", 0.5], ["C", "2i", "2/3", "1/3", 0.2503]]}}, "values": {"formation_energy_eV_per_atom": 0.121, "energy_above_hull_meV_per_atom": 191, "cohesive_energy_eV_per_atom": 4.65, "band_gap_eV": 0.0, "states_at_fermi_level_per_eV_per_atom": 0.16, "unenhanced_sommerfeld_coefficient_mJ_per_K2_per_mol_of_atoms": 0.38, "density_g_per_cm3": 7.56, "volume_Å3_per_atom": 10.51, "magnetic_order": "antiferromagnetic", "kind_of_order_is_decided_in_this_method": true, "net_moment_μB_per_formula_unit": 0.0, "dimensions_of_bonding": 3, "is_polar": false, "nearest_neighbours_Å": {"Fe–C": 1.9, "Fe–Ga": 2.58, "Fe–Zn": 2.64}, "neighbours": {"Fe1": "3 C at 1.94 Å, 3 Ga at 2.58 Å and 9 Fe (3 at 2.61 and 6 at 2.81 Å)", "Fe2": "3 C at 1.90 Å, 9 Fe (3 at 2.61 and 6 at 2.81 Å) and 3 Zn at 2.64 Å", "Zn": "6 Fe at 2.64 Å and 6 Zn at 2.81 Å [anticuboctahedron]", "Ga": "6 Fe at 2.58 Å and 6 Ga at 2.81 Å [anticuboctahedron]", "C": "6 Fe (3 at 1.90 and 3 at 1.94 Å) [CFe₆ octahedron, angles 86 to 96°]"}, "lowest_mixture_of_other_formulas": [{"formula": "Fe3Ga", "space_group": "Pm-3m", "share_of_atoms": 0.361, "formation_energy_eV_per_atom": -0.126, "structure_is_from": "the Materials Project"}, {"formula": "C", "share_of_atoms": 0.25}, {"formula": "Fe5Ga", "space_group": "C2/m", "share_of_atoms": 0.208, "formation_energy_eV_per_atom": -0.09, "structure_is_by_analogy": true}, {"formula": "Fe4Zn9", "space_group": "I-43m", "share_of_atoms": 0.181, "formation_energy_eV_per_atom": -0.031, "structure_is_from": "the Materials Project"}], "energy_above_that_mixture_meV_per_atom": 191}, "notes_on_the_results": {"notes": ["Through its 3 C, each Fe shares edges with 3 Fe, and corners with 9 Fe (Fe–C–Fe 93 to 178°). That count leaves out Zn and Ga.", "The formation energy is relative to ferromagnetic bcc Fe, hcp Zn, α-Ga and graphite.", "Its electrons could fill whole bands, but these overlap the next by at least 1.39 eV."]}, "run_times": {"relaxation_and_ground_state": ["The learned potential PET-OMat, first guess at the structure, which DFT may not use (8 atoms): 8 s on 4 vCPUs (Intel Xeon).", "r²SCAN single point, 21 runs: from 6 s (8 atoms, 441 k-points, light settings) to 81 s (8 atoms, 432 k-points, spin-polarised, light settings) on 4 vCPUs, summing to 9.4 min.", "r²SCAN single point, 10 runs (spin-polarised): from 12 s (8 atoms, 1,296 k-points) to 84 s (16 atoms, 392 k-points, light settings) on 16 vCPUs, summing to 4.8 min.", "r²SCAN relaxation, 3 runs (spin-polarised): from 12 s (8 atoms, 507 k-points, 7 steps) to 30 s (16 atoms, 224 k-points, 8 steps) on 16 vCPUs (AMD EPYC), summing to 57 s.", "r²SCAN single point with band energies (8 atoms, 1,296 k-points, bands at 338 k-points, spin-polarised): 31 s on 16 vCPUs (Intel Xeon).", "Together these used 2.3 vCPU-hours."]}}